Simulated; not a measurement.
{"formula": "InSbO4", "space_group": "P2_1/c", "property": "refractive index and optical absorption", "method": {"name": "r²SCAN by independent particles, moved to HSE06's gap, without excitons, local fields, phonons or spin–orbit coupling", "program": "dft", "known_error": "In our tests on 54 crystals with direct gaps over 1.2 eV, it missed the refractive index measured below the gap by 3% on average, while Abbe numbers were about a quarter too high, and absorption near the edge was often only half the measured."}, "notes": ["If p, d or f levels of Sb form a band edge, spin–orbit coupling mixes them, which can brighten a weak or forbidden transition, though not one that parity forbids, and can shrink the spread between polarisations.", "The onsets share the error of HSE06's gap. In our tests on 31 oxides and halides of Zn, Cd, Ga, In, Ge, Sn or Sb, HSE06's gap was nearly always narrower than the measured one, by 0.55 eV on average.", "The remaining notes are on the crystal's structure and ground state.", "The gap of an oxide of Zn, Cd, In or tetravalent Sn in r²SCAN is often half the real one."], "values": {"refractive_index_at_long_wavelengths": 1.95, "electronic_permittivity": 3.81, "refractive_index_at_589_nm": 2.0, "refractive_index_at_589_nm_by_polarisation": {"at 32° from c": 1.97, "along b": 1.98, "at 53° from a": 2.04}, "birefringence_at_long_wavelengths": 0.074, "birefringence_at_589_nm": 0.066, "abbe_number": null, "onset_of_direct_absorption_at_1_per_μm_eV": 3.35, "onset_above_band_gap_eV": 0.61, "onset_of_direct_absorption_at_10_per_μm_eV": 4.65, "direct_absorption_at_589_nm_per_μm": 0, "efficiency_of_an_ideal_solar_cell_0.5_μm_thick_by_direct_absorption_percent": 1.7}, "structure": {"cell": {"a": 5.754, "b": 4.802, "c": 5.691, "beta": 111.22}, "sites": [["In", "2a", 0, 0, 0], ["Sb", "2d", 0.5, 0, 0.5], ["O", "4e", 0.1712, 0.1714, 0.3686], ["O", "4e", 0.3631, 0.7141, 0.6737]], "relaxed_in": "r²SCAN", "starting_structure": "a calculated one from the Alexandria database"}, "ground_state": {"method": "r²SCAN", "program": "dft", "energy_above_hull_meV_per_atom": 0, "magnetic_order": "none"}, "notes_on_the_results": {"notes": ["Every transition is moved up by 1.06 eV, which makes the least direct gap 2.74 eV, as in HSE06. That is also its band gap.", "The transition across r²SCAN's least direct gap, at Γ, is forbidden or nearly so: its Kane energy 2|p|²/m is under 0.01 eV. The first transition at that point whose mean Kane energy is 1 eV or more lies 0.56 eV higher.", "Direct absorption that is under 1 per μm, but can still matter in a thick piece, begins at the least direct gap of 2.74 eV.", "Some polarisation reaches 1 per μm at 3.30 eV, and at 4.02 eV all of them do, a spread of 0.73 eV. The first polarisation lies at 30° from c and the last at 50° from a, 89° apart.", "The mean index rises by 0.0373 from 656 to 486 nm, for an Abbe number of 26.8, which doesn't count, since the crystal absorbs at or near those wavelengths.", "Sunlight (AM1.5G) offers 3.6 mA/cm² above the band gap of 2.74 eV, of which a film 500 nm thick on a mirror, with no reflection at its front, absorbs 0.8. With only the radiative loss of a perfect absorber with that gap, a film's efficiency would be 1.7%."]}, "run_times": {"this_property": ["HSE06 single point (12 atoms, 64 k-points): 9 s on 16 vCPUs (AMD EPYC).", "r²SCAN single point with independent-particle optics, 2 runs (12 atoms, 120 k-points): 10 s (1 k-point for the optics, 18 empty bands) and 4.3 min (34 empty bands) on 4 vCPUs (AMD EPYC).", "Together these used 20 vCPU-minutes."]}}